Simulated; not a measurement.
{"formula": "Pb2HgO2I2", "space_group": "C2/m", "property": "band gap", "method": {"name": "HSE06, without phonons or spin–orbit coupling, but for the values that name the coupling", "program": "dft", "known_error": "In our tests on ten halides of Tl or Pb, HSE06 without spin–orbit coupling missed the measured gap by 0.3 eV on average, either way."}, "notes": ["HSE06's band edges were sought on its k-mesh, at points where the ground state's bands lie at or near their edges, and where its own levels pointed to a narrower gap. So a place that symmetry doesn't fix is usually taken from those bands, and is only rough.", "The change that spin–orbit coupling makes to the gap is from HSE06 made self-consistent with it.", "In our tests on five halides of Tl or Pb, HSE06's gap with the coupling was 0.4 to 1.0 eV narrower than the measured one.", "Coordinates of k are in the reciprocal axes of the conventional cell."], "values": {"band_gap_eV": 2.64, "gap_type": "indirect", "valence_top_at": "zone-boundary point k = (0, 0, 0.5)", "conduction_bottom_at": "near k = (0, 0.35, 0)", "least_direct_gap_eV": 2.86, "least_direct_gap_at": "zone-boundary point k = (0, 0, 0.5)", "band_gap_with_spin_orbit_eV": 2.3, "least_direct_gap_with_spin_orbit_eV": 2.59}, "structure": {"cell": {"a": 12.11, "b": 4.097, "c": 8.621, "beta": 123.05}, "sites": [["Pb", "4i", 0.19, 0, 0.7847], ["Hg", "2a", 0, 0, 0], ["O", "4i", 0.1895, 0, 0.056], ["I", "4i", 0.4264, 0, 0.6574]], "relaxed_in": "r²SCAN+rVV10", "starting_structure": "a calculated one, made by putting other elements into a structure from the Materials Project or the Crystallography Open Database and relaxing it with the learned potential PET-OMat"}, "ground_state": {"method": "r²SCAN+rVV10", "program": "dft", "energy_above_hull_meV_per_atom": 0, "band_gap_eV": 2.07, "band_gap_with_spin_orbit_eV": 1.77, "magnetic_order": "none"}, "run_times": {"this_property": ["HSE06 single point with band energies, 2 runs (7 atoms): 7 s (24 k-points, bands at 2 k-points) and 21 s (72 k-points, bands at 5 k-points) on 16 vCPUs.", "HSE06+SOC single point with band energies (7 atoms, 24 k-points, bands at 2 k-points): 64 s on 16 vCPUs (AMD EPYC).", "Together these used 25 vCPU-minutes."]}}